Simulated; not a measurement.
{"formula": "GdPdSb", "space_group": "P6_3mc", "property": "surface energy and work function", "of": {"face": "(1 0 -1 0)", "termination": "half a plane of Gd, with PdSb at 1.33 Å beneath it as cut"}, "method": {"name": "r²SCAN on a slab", "program": "dft", "known_error": "In our r²SCAN tests on four faces of Fe and Ni, work functions were 0.25 to 1.0 eV too low, and Fe's mean surface energy matched measurement; other magnets' are untested."}, "notes": ["The slab was started in the crystal's magnetic order, and no other was tried at the face.", "The surface stress is rough: in our test on one face of a metal, it went from 0.8 to 1.9 N/m with the mesh and the thickness.", "The moments are sizes, for each element's outermost atoms, however deep those lie. Each is within a sphere whose radius is about 0.4 of its atom's shortest bond, so a change in that bond at the face changes the value by that alone.", "The cut leaves half of one plane on each side, and a face that ends in a whole plane can have very different values.", "The cut breaks 17.4 Gd–Pd (2.95 to 3.62 Å), 17.4 Gd–Sb (3.15 to 3.35 Å), 5.8 Gd–Gd (3.76 Å) and 5.8 Pd–Sb (2.76 Å) bonds per nm², for the two new faces together.", "The slab is bare and stoichiometric. A learned potential (PET-OMat, with Tb for Gd) chose its cut and starting positions, from which r²SCAN relaxed it. A reconstruction may have been missed, and no other thickness was tried.", "The values leave out spin–orbit coupling.", "The remaining notes are on the crystal's structure and ground state.", "A real form can lie above another if it is made at high pressure or temperature. DFT can also misrank two forms, as r²SCAN puts rutile above anatase, and hcp Co above bcc.", "r²SCAN can choose the wrong magnetic order in a metal."], "caution": "The crystal's structure or ground state is in some doubt; see the notes after the results.", "values": {"surface_energy_J_per_m2": 1.36, "work_function_eV": 2.28, "tensile_surface_stress_averaged_over_directions_N_per_m": -1.0, "outer_atoms_move_out_from_slab_middle_A": {"Gd": -0.49}, "moment_within_spheres_of_topmost_atoms_μB": {"Gd": 7.08}, "their_moment_within_spheres_in_the_crystal_μB": {"Gd": 7.07}}, "structure": {"cell": {"a": 4.595, "c": 7.511}, "sites": [["Gd", "2a", 0, 0, 0], ["Pd", "2b", "1/3", "2/3", 0.1719], ["Sb", "2b", "1/3", "2/3", 0.7732]], "relaxed_in": "r²SCAN", "starting_structure": "a calculated one from the Materials Project", "slab": {"atoms": 24, "thickness_A": 15.9, "surface_cell": {"a": 4.6, "b": 7.51, "gamma": 90.0}}}, "ground_state": {"method": "r²SCAN", "program": "dft", "energy_above_hull_meV_per_atom": 43, "magnetic_order": "antiferromagnetic", "kind_of_order_is_decided_in_this_method": false}, "notes_on_the_results": {"notes": ["Another cut of this face gives 1.24 J/m².", "The remaining notes are on the crystal's structure and ground state.", "The crystal lies 43 meV per atom above another structure of this formula, one built by analogy with a form of YPdSb, in space group F-43m.", "The magnetic order is undecided, since the lowest states are too close to rank with confidence."]}, "run_times": {"this_property": ["The learned potential PET-OMat, first guess at the structure, which DFT may not use (12 atoms): 7 s on 4 vCPUs (Intel Xeon).", "The learned potential PET-OMat, screening and relaxations of candidate slabs, 3 runs (at most 96 atoms): from 55 s (1 face) to 2.9 min (12 faces) on 16 vCPUs, summing to 5.0 min.", "r²SCAN relaxation in a fixed cell, 5 runs (spin-polarised, cell with vacuum): from 2.9 min (24 atoms, 40 k-points, 5 steps) to 20 min (48 atoms, 16 k-points, 8 steps) on 16 vCPUs (Intel Xeon), summing to 34 min.", "r²SCAN single point, 9 runs (spin-polarised): from 71 s (12 atoms, 756 k-points) to 8.2 min (48 atoms, 30 k-points, cell with vacuum) on 16 vCPUs (Intel Xeon), summing to 34 min.", "Together these used 20 vCPU-hours.", "These runs were for 5 cuts of its faces together."]}}